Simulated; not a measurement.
{"formula": "HgCdSeS", "space_group": "R3m", "property": "point defect", "of": {"defect": "S vacancy"}, "method": {"name": "r²SCAN+rVV10 supercell at one k-point, searched from several starting structures in PBEsol, corrected for its size, and set against HSE06's band edges", "program": "VASP 6.6.1, with our DFT code for the band edges and the permittivity, and pydefect 0.10.1 for the correction", "known_error": "Seven anion vacancies' levels were 0.6 eV from measured ones on average; formation energies were 0.5 eV off for Schottky and Frenkel pairs, nearly all in halides, and a like calculation of neutral oxygen vacancies was 0.8 eV off."}, "notes": ["Charges from +2 to 0 were calculated, in a supercell of 48 atoms whose images lie 11.2 Å apart. There, at one mean-value k-point, away from Γ, VASP relaxed eight defect structures with PBEsol, and then, with r²SCAN+rVV10, the best at each charge that the defect held. A relaxation stops, often at its first step in the second functional, once it is predicted to gain under 4 meV more in the first or 8 meV in the second, and that gain is counted. One that runs out of steps may have up to 50 meV left. The size correction (after Kumagai and Oba) uses a static permittivity of 13.1 to 15.6 by axis, from our DFT code's perturbation theory with r²SCAN. That functional gives this crystal a direct gap of only 0.21 eV, so the permittivity is a rough one, from a coarse k-mesh that avoids the points of high symmetry.", "Only the nearest neighbours are listed, so longer bonds may be left out.", "The remaining notes are on the crystal's structure and ground state.", "The ground state's two gaps alone don't show whether spin–orbit coupling has inverted the bands."], "caution": "Some of these results are doubtful; see the notes after them.", "structure": {"cell": {"a": 4.239, "c": 20.782}, "sites": [["Hg", "3a", 0, 0, 0], ["Cd", "3a", 0, 0, 0.4917], ["Se", "3a", 0, 0, 0.6192], ["S", "3a", 0, 0, 0.1227]], "relaxed_in": "r²SCAN+rVV10", "starting_structure": "a calculated one from the Alexandria database"}, "values": {"host_band_gap_eV": 0.69, "stable_charges": [2, 0], "further_charges_may_be_stable": true, "transition_levels": [{"charges": "+2/0", "above_valence_band_eV": 0.29, "below_conduction_band_eV": 0.4}], "formation_energy_with_fermi_level_at_valence_band_top_eV": {"+2": 0.7, "0": 1.29}, "formation_energy_with_fermi_level_in_mid_gap_eV": 1.29, "growth_for_these_energies": {"favours_the_defect": "most", "chemical_potentials_from_elements_at_0_K_eV": {"S": -0.63}, "in_equilibrium_with": ["the phases into which the crystal would decompose, in its place", "elemental Hg", "solid CdS from the Materials Project", "solid HgSe from the Materials Project", "solid CdSe from the Materials Project"]}, "opposite_growth": {"chemical_potentials_from_elements_at_0_K_eV": {"S": 0.0}, "in_equilibrium_with": ["the phases into which the crystal would decompose, in its place", "elemental S"], "adds_to_formation_energy_eV": 0.63}}, "ground_state": {"method": "r²SCAN+rVV10", "program": "our DFT code", "energy_above_hull_meV_per_atom": 37, "magnetic_order": "none"}, "notes_on_the_results": {"notes": ["Aligned by the mean electrostatic potential, HSE06's valence-band top lies 0.26 eV below r²SCAN+rVV10's, and its conduction-band bottom 0.28 eV above r²SCAN+rVV10's, whose gap is 0.16 eV with the supercell's settings. These values leave out spin–orbit coupling, which narrows the ground state's gap by 0.08 eV. Unless it is said below, a deep level stays put while those edges move, so its depth changes by that edge's shift.", "The level (+2/0) takes more than one electron at once (negative U), and there the charge +1 lies at most 0.29 eV higher (as 0 with a free hole).", "At a charge of +2, its nearest Hg (at first 2.55 Å away) moves about 0.75 Å outwards, and its 3 nearest Cd (at first 2.56 Å away) move about 0.7 Å outwards. At a charge of 0, one Hg atom nearby moves 1.6 Å towards the site, and then has 3 Cd at 2.95 to 3.25 Å and 3 Se at 3.13 to 3.20 Å.", "These energies put the crystal 37 meV per atom above its competing phases of other formulas, so it is taken as level with them, which narrows the chemical potentials' range or fixes them.", "No run was made at a negative charge, since the search stops where PBEsol shows no level of the defect's own for more electrons, so such a state isn't ruled out. That near the valence-band top, and at so high a charge, (+2/0) may not lie in the gap at all, given the error of the correction for the cell's size.", "With the Fermi level at the valence-band top, Se on S's site and a distant vacancy of Se together cost 0.6 eV less, so there this vacancy may turn into such a pair.", "The remaining notes are on the crystal's structure and ground state.", "In r²SCAN+rVV10, a gap as narrow as this crystal's is often half the real one, or less."]}, "run_times": {"this_property": ["Our DFT code, r²SCAN single point, 2 runs (4 atoms): 6 s (108 k-points) and 12 s (392 k-points) on 4 vCPUs (AMD EPYC).", "Our DFT code, r²SCAN single point with band energies, 4 runs (4 atoms, 242 k-points): from 7 s (bands at 12 k-points) to 20 s (bands at 150 k-points) on 4 vCPUs (AMD EPYC), summing to 45 s.", "Our DFT code, HSE06 single point with band energies, 2 runs (4 atoms, 196 k-points): 29 s (bands at 1 k-point) and 58 s (bands at 3 k-points) on 16 vCPUs (AMD EPYC).", "Our DFT code, r²SCAN single point with band energies (4 atoms, 196 k-points, bands at 4 k-points): 8 s on 4 vCPUs (Intel Xeon Platinum 8488C).", "Our DFT code, r²SCAN DFPT permittivity and Born charges with their ground state (4 atoms, 108 k-points): 4.6 min on 4 vCPUs (Intel Xeon Platinum 8259CL).", "Our DFT code, r²SCAN DFPT Γ-point phonons with their ground state (4 atoms, 108 k-points): 3.9 min on 4 vCPUs (Intel Xeon 6975P-C).", "pydefect, finite-size charge corrections, 6 runs: 2 to 3 s each on 4 vCPUs, summing to 15 s.", "Its runs, timed or not, include those on the perfect crystal, and any on an element, but not those behind its hull of competing phases."]}}